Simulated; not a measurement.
{"formula": "Na2Ru3O8", "space_group": "C2/m", "property": "relaxed structure and formation energy", "method": {"name": "r²SCAN", "program": "dft", "known_error": "On oxides and halides in our tests, it missed measured formation enthalpies by 0.07 eV per atom and volumes by 1% on average. Its competing phases and elements may have used any of our builds. Put on one zero, their energies agreed within 0.13 meV per atom in nine of ten, but about one magnetic run in fifty ended in another state."}, "notes": ["A learned potential took the relaxation's first steps, and DFT finished it. No distortion of lower symmetry was looked for, except any that an order of spins or orbitals brings, so the crystal may be unstable against one.", "The hull is built from a list of measured and predicted phases of these elements, in the same method. Most of those were relaxed by a learned potential and then loosely by DFT, which in a few left the potential's cell as it was.", "In our tests the cohesive energies of 22 transition metals missed by 0.4 eV per atom on average, and a compound carries its elements' errors in proportion.", "A label such as Ru1 counts that element's sites, in the structure's order.", "The formation energy is relative to bcc Na, hcp Ru and O₂ molecules.", "Our list of phases has no other structure of this formula, so none was compared.", "Its gap is called direct or indirect in the zone of the magnetic cell, which is twice as large as the crystal's primitive cell and folds its bands.", "The calculation leaves out spin–orbit coupling, which is strong on Ru, and can change or remove the moments, and with them the order and any gap.", "r²SCAN can choose the wrong magnetic order, or give one to a crystal that really has none."], "caution": "Some of these results are doubtful; see the notes after them.", "values": {"formation_energy_eV_per_atom": -1.305, "energy_above_hull_meV_per_atom": 55, "cohesive_energy_eV_per_atom": 4.67, "band_gap_eV": 0.37, "gap_is_direct": true, "least_direct_gap_eV": 0.37, "density_g_per_cm3": 4.84, "volume_Å3_per_atom": 12.6, "magnetic_order": "antiferromagnetic", "kind_of_order_is_decided_in_this_method": false, "net_moment_μB_per_formula_unit": 0.0, "dimensions_of_bonding": 3, "is_polar": false, "nearest_neighbours_Å": {"Ru–O": 1.93, "Na–O": 2.33}, "neighbours": {"Na": "6 O (3 at 2.33, 1 at 2.42 and 2 at 2.53 Å) [NaO₆ trigonal prism]", "Ru1": "6 O (4 at 1.95 and 2 at 1.97 Å) [RuO₆ octahedron, angles 81 to 99°]", "Ru2": "6 O (4 at 1.93 and 2 at 2.09 Å) [RuO₆ octahedron, angles 78 to 98°]", "O1": "3 Ru (1 at 1.97 and 2 at 2.09 Å) and 1 Na at 2.42 Å", "O2": "2 Ru at 1.93 Å (89° apart) and 1 Na at 2.33 Å", "O3": "2 Ru at 1.93 and 1.95 Å (104° apart) and 2 Na at 2.33 and 2.53 Å"}, "shortest_distances_of_other_pairs_Å": {"Ru–Ru": 2.71, "Na–Ru": 3.38, "Na–Na": 3.56}, "lowest_mixture_of_other_formulas": [{"formula": "NaRuO3", "space_group": "R-3", "share_of_atoms": 0.769, "formation_energy_eV_per_atom": -1.409, "structure_is_from": "our own calculations"}, {"formula": "RuO2", "space_group": "P4_2/mnm", "share_of_atoms": 0.231, "formation_energy_eV_per_atom": -1.193, "structure_is_from": "the Materials Project"}], "energy_above_that_mixture_meV_per_atom": 55}, "structure": {"cell": {"a": 11.439, "b": 5.949, "c": 5.154, "beta": 110.88}, "sites": [["Na", "4i", 0.272, 0, 0.8328], ["Ru", "2a", 0, 0, 0], ["Ru", "4h", 0, 0.2724, 0.5], ["O", "4i", 0.0926, 0, 0.4031], ["O", "4i", 0.3864, 0, 0.5385], ["O", "8j", 0.0952, 0.2272, 0.8887]], "relaxed_in": "r²SCAN", "before_relaxation": {"source": "a calculated one from the Alexandria database", "space_group": "C2/m", "cell": {"a": 11.762, "b": 5.756, "c": 5.304, "beta": 111.33}, "sites": [["Na", "4i", 0.2666, 0, 0.8264], ["Ru", "2a", 0, 0, 0], ["Ru", "4h", 0, 0.2863, 0.5], ["O", "4i", 0.0894, 0, 0.4123], ["O", "4i", 0.3796, 0, 0.5361], ["O", "8j", 0.092, 0.2331, 0.8858]]}}, "notes_on_the_results": {"notes": ["Through its 6 O, Na shares edges with 2 Na and 3 Ru, and corners with 7 Ru. Through its 6 O, Ru1 shares edges with 2 Na and 4 Ru, and corners with 6 Na. Through its 6 O, Ru2 shares edges with 2 Na and 4 Ru, and corners with 4 Na.", "The magnetic order is undecided, since the lowest states are too close to rank with confidence.", "Without a U, the gap in r²SCAN of a compound with moments on an open d shell can be several times too narrow."]}, "run_times": {"relaxation_and_ground_state": ["The learned potential PET-MAD, first guess at the structure, which DFT may not use (13 atoms): 17 s on 4 vCPUs (AMD EPYC).", "r²SCAN single point, 3 runs (13 atoms): from 11 s (135 k-points, light settings) to 19 s (60 k-points, spin-polarised) on 4 vCPUs (Intel Xeon), summing to 45 s.", "r²SCAN single point, 17 runs (spin-polarised): from 8 s (13 atoms, 135 k-points, light settings) to 82 s (13 atoms, 576 k-points) on 16 vCPUs, summing to 5.1 min.", "r²SCAN relaxation (13 atoms, 245 k-points, spin-polarised, 14 steps): 8.7 min on 16 vCPUs (Intel Xeon).", "r²SCAN relaxation, 6 runs: from 11 s (13 atoms, 245 k-points, 3 steps) to 71 s (13 atoms, 245 k-points, spin-polarised, 10 steps) on 16 vCPUs (Intel Xeon), summing to 3.4 min.", "r²SCAN single point with band energies, 2 runs (26 atoms, 120 k-points, spin-polarised): 37 s (bands at 48 k-points) and 72 s (bands at 146 k-points) on 16 vCPUs (Intel Xeon).", "Together these used 5.1 vCPU-hours."]}}